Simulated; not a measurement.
{"step": "Mo(N(CH3)2)2(NH)* → Mo(N(CH3)2)2N* + H*", "face": "β-Mo₂N(001)", "about": "Part of a network of reactions for the thermal atomic layer deposition of Mo2N on itself. The slab was cut from the crystal at rev-vdW-DF2's lattice (a = 4.244, c = 7.987 Å), and is 10.3 Å thick, with its lowest 67% of atoms held and Mo and N outermost. In rev-vdW-DF2 it had the lowest surface energy of 12 endings with the film's own formula, of 8 low-index faces that aren't polar, each in its smallest cell. In rev-vdW-DF2's tests of this slab with Cl, CO and an adatom, a finer k-mesh than the energies' moved an energy of adsorption by up to 0.03 eV (1.3%), a wider cell (where the site was the same) by 0.01 eV (0.4%), and more held layers by 0.01 eV (0.6%), where the percentages are of those energies' mean size. In rev-vdW-DF2 3.5% of the bulk crystal's phonon modes are imaginary, down to 125i cm⁻¹, so it may distort, though this slab didn't. By that functional's static energies this ending would take up more N wherever the film is stable, so a lone fragment here binds to a face that would probably be partly covered. Vibrations are taken on a rigid slab, so by the reduced mass the stretch of a bond to one of its N, other than H's, can be a quarter or more too low. The film is taken to be this form of the crystal, though it may grow in another, or be amorphous.", "method": "Plane-wave PAW DFT in our DFT code. rev-vdW-DF2 made the structures and vibrations, from starts that learned potentials proposed, and r²SCAN+rVV10, optB88-vdW and RPBE are single points on those structures. optB88-vdW is close kin to rev-vdW-DF2, so their agreement shows little, and RPBE has no dispersion, so it binds large fragments too weakly. A star marks what is adsorbed. Each fragment is alone in its cell on a clean face, where a film that grows is crowded and rough. Energies are electronic, with no zero-point energy unless they say so. The slab is Mo72N36, with its lowest 72 atoms held, in a cell of 1.08 nm² by 27.5 Å, with a dipole correction. Its k-mesh is 2×2 shifted for structures and 3×3 shifted for energies, which are extrapolated from a Gaussian smearing of 0.2 eV. Each energy had a search for lower electronic states. rev-vdW-DF2's also tested for a magnet, and the other methods have spin only where it found one. Wavenumbers are with the slab held still, so by the reduced mass the stretch of a bond to one of its atoms is too low, by up to about half where that atom is much the lighter. Reactants and products are each at their lowest found, and apart, from runs that aren't among those timed here. Atoms count as bonded within 1.22 times the sum of their covalent radii plus 0.1 Å, and hollows of different stacking aren't told apart.", "search": "The learned potential PET-MAD began 18 scans and 40 guesses with the bonds half made, and refined the lowest, which it also tried at 24 other places. Another learned potential climbed from 32 copies of the lowest tops. DFT tried 2 of the lowest paths, and a lower one may exist. Moves between sites and conformers are taken to be faster than the step. One calculator jumped between all these structures, which is the likely cause of any warning on its trajectory's energy.", "known_errors": ["Against 15 barriers of small molecules on Ru, Rh, Ir and NiAl, derived from measurements (three are those of functionals that match molecular beams, one of them RPBE), the mean absolute error was 0.41 eV (46% of the mean size) in rev-vdW-DF2, 0.50 (55%) in r²SCAN+rVV10, 0.35 (39%) in optB88-vdW and 0.16 (18%) in RPBE. On average rev-vdW-DF2 put the 7 from the gas 0.56 eV (77%) too low, the 5 splittings on the surface 0.29 eV (31%) too low and the 3 recombinations 0.28 eV (22%) too high. In rev-vdW-DF2, 29 differences between them of over 0.2 eV (0.87 on average) were 58% off, and 86% had the right sign. So rev-vdW-DF2 missed our pass mark (0.2 eV and 25%, with differences under 50% off and 85% right in sign). RPBE met it. Trends between faces are barely tested. No measured case had a halogen, a precursor or a large ligand, or was on Mo or a silicide.", "In all 26 whole reactions that were checked against tabulated enthalpies (of metal halides, carbonyls and RuO₄), all four methods put the way from the gaseous precursor to the film too far uphill, by a mean 1.6 to 1.9 eV a molecule (47% to 57% of the mean size). Their spread doesn't show this error, and how it's shared among the steps is unknown.", "A random 162 steps were searched again on PET-MAD alone, about three times as hard and from another seed. In rev-vdW-DF2 its top was over 0.1 eV lower (about 14% of a typical barrier) in 24, and that much higher in 11. Only 10 of the lower ones were converged saddles that lead to the products, and those were at most 0.5 eV lower.", "As a test of the program alone, VASP made r²SCAN+rVV10 single points on the same structures for 1099 steps of smaller fragments without spin. Its barriers differed from our DFT code's by a mean 0.004 eV (0.6% of their mean size), and by at most 0.03."], "outcome": "The top is a saddle that was converged on DFT's forces, with a negative curvature along its mode. DFT relaxations from its two sides gave the structures before and after it. Those could stop at 0.05 eV/Å, so either may be a shelf and no true minimum.", "top_above_the_reactants_eV": {"rev-vdW-DF2": 0.65, "r²SCAN+rVV10": 0.84, "optB88-vdW": 0.69, "RPBE": 0.56, "range": "0.28 eV, 41% of their mean size (0.19 eV without RPBE)"}, "reaction_energy_eV": {"rev-vdW-DF2": -0.49, "r²SCAN+rVV10": -0.36, "optB88-vdW": -0.45, "RPBE": -0.57, "range": "0.21 eV, 45% of their mean size (0.13 eV without RPBE)", "signs": "agree"}, "rates": {"about": "By transition-state theory, at kT/h over the highest in free energy of the top and the two sides, with no tunnelling, diffusion or count of equivalent paths. Where two fragments meet, a constant is per site, and is to be multiplied by both coverages. The adsorbate's atoms vibrate harmonically on a rigid slab, with imaginary modes and those under 50 cm⁻¹ raised to that, which understates the entropy of what is loosely bound.", "°C": [200, 300, 400], "forward": {"rev-vdW-DF2_zero_point_change_to_the_top_eV": -0.16, "rev-vdW-DF2_prefactor_over_the_top_at_300_°C_per_s": "2.1e+13", "log10_rate_constant_per_s": {"rev-vdW-DF2": [7.9, 9.0, 9.7], "r²SCAN+rVV10": [6.0, 7.3, 8.3], "optB88-vdW": [7.6, 8.6, 9.4], "RPBE": [9.0, 9.8, 10.4], "range": [3.0, 2.5, 2.1], "range_without_RPBE": [1.9, 1.7, 1.4]}}, "backward": {"rev-vdW-DF2_zero_point_change_to_the_top_eV": -0.02, "rev-vdW-DF2_prefactor_over_the_top_at_300_°C_per_s": "1.0e+13", "log10_rate_constant_per_s": {"rev-vdW-DF2": [1.0, 3.1, 4.6], "r²SCAN+rVV10": [0.4, 2.7, 4.2], "optB88-vdW": [1.0, 3.1, 4.6], "RPBE": [1.1, 3.3, 4.7], "range": [0.7, 0.6, 0.5], "range_without_RPBE": [0.6, 0.4, 0.4]}}}, "in_rev-vdW-DF2": {"apart": {"Mo(N(CH3)2)2(NH)*": "Mo to 4 Mo and 1 N; N to 1 Mo (×2); N to 2 Mo", "Mo(N(CH3)2)2N*": "Mo to 4 Mo; N to 1 Mo (×3)", "H*": "H to 4 Mo"}, "along_the_path": {"before": {"eV_against_the_top_on_the_structures_mesh": -0.56, "parting_N20–H21_Å": 1.03, "bonded": "Mo to 4 Mo; N to 1 Mo (×3)"}, "top": {"eV_against_the_top_on_the_structures_mesh": 0.0, "parting_N20–H21_Å": 1.38, "bonded": "Mo to 4 Mo; N to 1 Mo (×3); H to 1 Mo"}, "after": {"eV_against_the_top_on_the_structures_mesh": -1.09, "parting_N20–H21_Å": 2.88, "bonded": "Mo to 4 Mo; N to 1 Mo (×3); H to 4 Mo"}}, "at_the_top": {"bonds_to_the_slab_Å": {"Mo1–Mo(s)": [2.7, 2.84, 2.84, 3.16], "N6–Mo(s)": [2.2], "N15–Mo(s)": [2.2], "N20–Mo(s)": [2.1], "H21–Mo(s)": [1.89]}, "own_bonds_Å": {"Mo1–N6": 2.13, "C2–N6": 1.47, "N6–C7": 1.47, "Mo1–N15": 2.13, "C11–N15": 1.48, "N15–C16": 1.47, "Mo1–N20": 1.77}, "bader_charge_e": -0.8, "bader_charges_e": {"Mo1": 1.17, "C2": 0.3, "N6": -1.1, "C7": 0.29, "C11": 0.3, "N15": -1.1, "C16": 0.29, "N20": -0.97}, "work_function_eV": {"clean": 4.15, "with_it": 3.44}, "d_band_centre_of_the_bonded_atoms_when_clean_eV": -0.3, "largest_move_of_a_slab_atom_Å": 0.19, "wavenumbers_cm-1": "1240i 85 88 100 106 145 153 166 180 196 229 250 272 278 286 292 296 303 318 416 448 460 505 510 516 805 904 912 1009 1013 1060 1063 1103 1104 1119 1124 1194 1197 1299 1374 1375 1397 1397 1412 1414 1421 1423 1435 1435 1436 1439 2846 2870 2873 2876 2909 2917 2920 2923 2967 2969 2998 3023", "structure_Å": "Mo1 0.00 0.00 1.76; C2 1.64 -2.44 2.72; H3 1.34 -2.31 3.78; H4 2.61 -2.97 2.70; H5 0.88 -3.06 2.22; N6 1.78 -1.14 2.04; C7 2.79 -0.36 2.77; H8 2.84 0.68 2.39; H9 3.80 -0.81 2.65; H10 2.56 -0.33 3.85; C11 -2.48 1.58 2.74; H12 -3.04 2.54 2.71; H13 -2.32 1.30 3.80; H14 -3.07 0.79 2.26; N15 -1.18 1.74 2.05; C16 -0.40 2.76 2.78; H17 -0.88 3.75 2.68; H18 -0.35 2.51 3.85; H19 0.62 2.84 2.37; N20 -1.22 -1.27 1.84; H21 -1.76 -2.36 1.18; Mo(s) -1.27 -1.25 -0.26; Mo(s) 1.69 1.70 -0.30; Mo(s) -1.18 1.73 -0.15; Mo(s) 1.76 -1.13 -0.16"}}, "run_times": ["a search for a fragment's poses with the learned potential PET-MAD (129 atoms): 1,363 s on 16 vCPUs (Intel Xeon).", "a search for a step's saddles with the learned potential PET-MAD (129 atoms): 501 s on 16 vCPUs (AMD EPYC).", "rev-vdW-DF2 search for a saddle and its ends in our DFT code, with the learned potential PET-MAD choosing the steps (129 atoms): 2,015 s on 16 vCPUs (AMD EPYC).", "rev-vdW-DF2 relaxation of a slab in our DFT code (108 atoms): 56 s on 16 vCPUs (AMD EPYC).", "rev-vdW-DF2 single point on a slab in our DFT code, with a search for lower electronic states, 3 runs (108 to 129 atoms): 31 to 1,743 s each on 16 vCPUs (AMD EPYC, Intel Xeon).", "r²SCAN+rVV10 single point on a slab in our DFT code, with a search for lower electronic states, 2 runs (108 to 129 atoms): 227 to 338 s each on 16 vCPUs (AMD EPYC).", "optB88-vdW single point on a slab in our DFT code, with a search for lower electronic states, 2 runs (108 to 129 atoms): 95 to 436 s each on 16 vCPUs (Intel Xeon).", "RPBE single point on a slab in our DFT code, with a search for lower electronic states, 2 runs (108 to 129 atoms): 114 to 122 s each on 16 vCPUs (Intel Xeon).", "searches for saddles and their ends with a learned potential, and not DFT (129 atoms): 17 s on one shared H100.", "rev-vdW-DF2 force constants of an adsorbate by finite differences in our DFT code, 4 runs (129 atoms): 994 to 1,122 s each on 16 vCPUs (AMD EPYC, Intel Xeon)."]}